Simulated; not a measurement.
{"formula": "CsCaCuCl4", "space_group": "P2_1/m", "property": "band gap", "method": {"name": "HSE06, without phonons or spin–orbit coupling, but for the values that name the coupling", "program": "dft"}, "notes": ["Coordinates of k are in the reciprocal axes of the conventional cell.", "The remaining notes are on the crystal's structure and ground state.", "r²SCAN binds monovalent Cu in halides too weakly against divalent Cu and the metal, by 0.3 to 0.5 eV for each Cu atom in our tests against measurement. So it makes the real CuCl, CuBr and CuI unstable, and halides with less Cu too stable."], "values": {"band_gap_eV": 4.54, "gap_type": "indirect", "valence_top_at": "zone-boundary point k = (0.5, 0, −0.5)", "conduction_bottom_at": "Γ", "least_direct_gap_eV": 4.63, "least_direct_gap_at": "Γ", "band_gap_with_spin_orbit_eV": 4.52}, "structure": {"cell": {"a": 6.274, "b": 6.872, "c": 9.101, "beta": 108.22}, "sites": [["Cs", "2e", 0.1855, 0.25, 0.4437], ["Ca", "2e", 0.6713, 0.25, 0.9489], ["Cu", "2e", 0.1107, 0.25, 0.8242], ["Cl", "2e", 0.1192, 0.25, 0.0756], ["Cl", "2e", 0.7571, 0.25, 0.6596], ["Cl", "4f", 0.3353, 0.5091, 0.7985]], "relaxed_in": "r²SCAN+rVV10", "starting_structure": "a calculated one from the Alexandria database"}, "ground_state": {"method": "r²SCAN+rVV10", "program": "dft", "energy_above_hull_meV_per_atom": 45, "band_gap_eV": 3.22, "magnetic_order": "none"}, "notes_on_the_results": {"notes": ["The gap with spin–orbit coupling is HSE06's, less the 0.02 eV that the coupling takes from the gap in r²SCAN on this structure."], "on_the_method": {"known_error": "In our tests on ten ionic halides to which it gave 4 to 6 eV, HSE06 was 1.1 to 2.6 eV narrower than the measured band gap."}}, "run_times": {"this_property": ["HSE06 single point with band energies (14 atoms, 18 k-points, bands at 6 k-points): 17 s on 16 vCPUs (Intel Xeon).", "r²SCAN single point, 2 runs (14 atoms): 16 s (24 k-points) and 23 s (96 k-points) on 4 vCPUs (Intel Xeon).", "r²SCAN single point with band energies (14 atoms, 24 k-points, bands at 84 k-points): 14 s on 16 vCPUs (Intel Xeon).", "r²SCAN single point with band energies (14 atoms, 24 k-points, bands at 26 k-points): 18 s on 4 vCPUs (Intel Xeon).", "r²SCAN+SOC single point with band energies (14 atoms, 24 k-points, with a search for the band edges over many further k-points): 17 s on 16 vCPUs (Intel Xeon).", "Together these used 17 vCPU-minutes.", "Of these, the runs added for a study of the band edges with spin–orbit coupling (methods run: r²SCAN, r²SCAN+SOC) used 12 vCPU-minutes.", "A calculation may also rest on runs that weren't added for it."]}}